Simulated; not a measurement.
{"formula": "LiTcO2F4", "space_group": "P-42_1m", "property": "refractive index and optical absorption", "method": {"name": "r²SCAN+rVV10 by independent particles, moved to HSE06's gap, without excitons, local fields, phonons or spin–orbit coupling", "program": "dft", "known_error": "In our tests on 54 crystals with direct gaps over 1.2 eV, it missed the refractive index measured below the gap by 3% on average, while Abbe numbers were about a quarter too high, and absorption near the edge was often only half the measured."}, "notes": ["Local fields would lower the index and the absorption most for light polarised perpendicular to its layers. In our tests on four layered semiconductors, that index less the one within the layers was 0.2 to 0.6 too high, so a large birefringence may be half the real one, and a small one many times too small or of the wrong sign.", "The onsets share the error of HSE06's gap. In our tests on 35 oxides of early transition metals to which it gave over 4 eV, HSE06's gap was always wider than the measured one, mostly an edge of absorption, by 1.0 eV on average.", "The remaining notes are on the crystal's structure and ground state.", "The gap of a halide in r²SCAN+rVV10 is typically 25 to 35% too narrow, by our tests."], "values": {"refractive_index_at_long_wavelengths": 1.92, "electronic_permittivity": 3.68, "refractive_index_at_589_nm": 1.98, "refractive_index_at_589_nm_by_polarisation": {"across c": 1.99, "along c": 1.96}, "birefringence_at_long_wavelengths": 0.029, "birefringence_at_589_nm": 0.036, "abbe_number": 20, "onset_of_direct_absorption_at_1_per_μm_eV": 4.23, "onset_above_band_gap_eV": 0.05, "onset_of_direct_absorption_at_10_per_μm_eV": 4.25, "direct_absorption_at_589_nm_per_μm": 0, "efficiency_of_an_ideal_solar_cell_0.5_μm_thick_by_direct_absorption_percent": 0.0}, "structure": {"cell": {"a": 4.627, "c": 8.698}, "sites": [["Li", "2c", 0, 0.5, 0.0793], ["Tc", "2c", 0, 0.5, 0.7211], ["O", "4e", 0.1991, 0.6991, 0.6025], ["F", "4e", 0.189, 0.689, 0.9036], ["F", "4e", 0.2178, 0.7178, 0.2432]], "relaxed_in": "r²SCAN+rVV10", "starting_structure": "a guess, made by putting other elements into another crystal's structure, and relaxing or resizing it with learned potentials"}, "ground_state": {"method": "r²SCAN+rVV10", "program": "dft", "energy_above_hull_meV_per_atom": 0, "magnetic_order": "none"}, "notes_on_the_results": {"notes": ["Every transition is moved up by 1.23 eV, which makes the least direct gap 4.23 eV, as in HSE06. The band gap in HSE06 is 4.18 eV, and without phonons nothing is absorbed between the two.", "The transition across r²SCAN+rVV10's least direct gap, at Γ, is forbidden or nearly so: its Kane energy 2|p|²/m is under 0.01 eV. The first transition at that point whose mean Kane energy is 1 eV or more lies 1.10 eV higher. But absorption is strong just above that gap, so the transition across the least direct gap doesn't describe the edge.", "Up to 11 eV, the mean ε₂, smoothed by 0.1 eV, has 5 peaks, of which the lowest in energy and the most prominent are 11 at 5.4 eV, 2.9 at 8.7 eV, 2.1 at 9.6 eV and 8.2 at 10.6 eV."]}, "run_times": {"this_property": ["HSE06 single point with band energies (16 atoms, 75 k-points, bands at 7 k-points): 19 s on 16 vCPUs (AMD EPYC).", "r²SCAN+rVV10 single point with independent-particle optics (16 atoms, 100 k-points, 50-point k-mesh for the optics, 112 bands, k·p interpolation between the k-points): 37 s on 4 vCPUs (AMD EPYC).", "r²SCAN+rVV10 single point with independent-particle optics (16 atoms, 100 k-points, 1 k-point for the optics, 35 empty bands): 23 s on 4 vCPUs (AMD EPYC).", "Together these used 9.1 vCPU-minutes."]}}